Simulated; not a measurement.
{"formula": "TiS2", "space_group": "Fd-3m", "property": "relaxed structure and formation energy", "method": {"name": "r²SCAN", "program": "dft", "known_error": "On compounds other than oxides and halides in our tests, it missed measured formation enthalpies by 0.06 eV per atom and volumes by 1.6% on average. Its competing phases and elements may have used one too. Put on one zero, their energies agreed within 0.13 meV per atom in nine of ten, but about one magnetic run in fifty ended in another state."}, "notes": ["A learned potential took the relaxation's first steps, and DFT finished it. No distortion of lower symmetry was looked for, except any that an order of spins or orbitals brings, so the crystal may be unstable against one.", "The hull is built from a list of measured and predicted phases of these elements, in the same method. Most of those were relaxed by a learned potential and then loosely by DFT, which in a few left the potential's cell as it was.", "In our tests the cohesive energies of 22 transition metals missed by 0.4 eV per atom on average, and a compound carries its elements' errors in proportion.", "The formation energy is relative to ω-Ti (lower in r²SCAN than its usual form) and orthorhombic S₈.", "A real form can lie above another if it is made at high pressure or temperature. DFT can also misrank two forms, as r²SCAN puts rutile above anatase, and hcp Co above bcc."], "caution": "Some of these results are doubtful; see the notes after them.", "values": {"formation_energy_eV_per_atom": -1.481, "energy_above_hull_meV_per_atom": 17, "cohesive_energy_eV_per_atom": 5.01, "band_gap_eV": 0.0, "states_at_fermi_level_per_eV_per_atom": 0.03, "unenhanced_sommerfeld_coefficient_mJ_per_K2_per_mol_of_atoms": 0.06, "density_g_per_cm3": 3.15, "volume_Å3_per_atom": 19.68, "magnetic_order": "none", "dimensions_of_bonding": 3, "is_polar": false, "nearest_neighbours_Å": {"Ti–S": 2.43}, "neighbours": {"Ti": "6 S at 2.43 Å [TiS₆ octahedron]", "S": "3 Ti at 2.43 Å"}, "shortest_distances_of_other_pairs_Å": {"Ti–Ti": 3.47}, "lowest_mixture_of_other_formulas": [{"formula": "Ti13S24", "space_group": "P-1", "share_of_atoms": 0.822, "formation_energy_eV_per_atom": -1.537, "structure_is_from": "the Materials Project"}, {"formula": "TiS3", "space_group": "P2_1/m", "share_of_atoms": 0.178, "formation_energy_eV_per_atom": -1.132, "structure_is_from": "the Materials Project"}], "energy_above_that_mixture_meV_per_atom": -16}, "measured": ["Measured on TiS2 (P-3m1): Sommerfeld coefficient 0.27 mJ/(K²·mol of atoms) (powder, low-temperature heat capacity).", "Measured on TiS2 (P-3m1): Sommerfeld coefficient 0.27 mJ/(K²·mol of atoms) (metallic, degenerate sample, low-temperature heat capacity).", "Measured on TiS2 (P-3m1): band gap 0.2 eV (approximate, degenerate semiconductor).", "Measured on TiS2 (P-3m1): cohesive energy 4.94 eV per atom (heats of formation).", "Measured on TiS2 (P-3m1): density 3.22 g/cm³ (approximate).", "Measured on TiS2 (hexagonal, P-3m1): density 3.22 g/cm³.", "Measured on TiS2 (P-3m1): density 3.22 g/cm³ (293 K).", "Measured on TiS2 (A (low-temperature solid), P-3m1): formation enthalpy -407.1 kJ/mol, or -1.4064 eV/atom (298 K).", "Measured on TiS2 (A (low-temperature solid), P-3m1): formation enthalpy -407.1 kJ/mol (298 K).", "Measured on TiS2 (P-3m1): formation enthalpy -400.8 kJ/mol, or -1.385 eV/atom (298.15 K).", "Measured on TiS2 (C6, P-3m1): optical gap 0.7 eV (298 K, Ti1+xS2, x near 0).", "Measured on TiS2 (C2/m): volume 39.12 Å³/atom (diffraction)."], "structure": {"origin_choice": 2, "cell": {"a": 9.813}, "sites": [["Ti", "16c", 0, 0, 0], ["S", "32e", 0.2473, 0.2473, 0.2473]], "relaxed_in": "r²SCAN", "before_relaxation": {"source": "a calculated one from the Materials Project", "space_group": "Fd-3m", "origin_choice": 2, "cell": {"a": 9.808}, "sites": [["Ti", "16c", 0, 0, 0], ["S", "32e", 0.2474, 0.2474, 0.2474]]}}, "notes_on_the_results": {"notes": ["The states at the Fermi level are averaged over about 0.1 eV. Its bands overlap so little that this average may be what gives it most of them, so they and the Sommerfeld coefficient are only rough.", "Through its 6 S, Ti shares edges with 6 Ti.", "The crystal lies 17 meV per atom above another structure of this formula, one from the Materials Project in space group P-3m1. That structure has a formation energy of −1.498 eV per atom and 20.2 Å³ per atom, and is listed with 3 atoms in its primitive cell. On its own mesh of k-points, that structure's gap is 0.3 eV in r²SCAN (a full calculation, which looks between those k-points, may find it up to 1 eV narrower, or closed).", "The relaxed crystal is itself among the listed phases, one from the Materials Project, and the Materials Project or the COD lists a sample in its space group.", "No lower state came from starting with parallel spins.", "It has no gap, as the valence and conduction bands overlap, by at least 0.06 eV.", "Its bands, in r²SCAN, touch or overlap only slightly, and that functional can close a real gap."]}, "run_times": {"relaxation_and_ground_state": ["r²SCAN single point, 5 runs (12 atoms): from 4 s (5×5×5 k-mesh, spin-polarised, light settings) to 21 s (7×7×7 k-mesh) on 4 vCPUs, summing to 52 s.", "r²SCAN relaxation (12 atoms, 6×6×6 k-mesh, 4 steps): 20 s on 4 vCPUs (AMD EPYC 7R43).", "r²SCAN single point with band energies, 3 runs (12 atoms, 6×6×6 k-mesh): from 5 s (bands at 8 k-points) to 14 s (bands at 45 k-points) on 4 vCPUs (AMD EPYC), summing to 26 s.", "r²SCAN single point with band energies (12 atoms, 6×6×6 k-mesh, bands at 133 k-points): 6 s on 16 vCPUs (AMD EPYC).", "Together these used 8.1 vCPU-minutes."]}}